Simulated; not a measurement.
{"formula": "CeS", "space_group": "Fm-3m", "property": "altermagnetism and spin splitting", "method": {"name": "r²SCAN", "program": "dft", "known_error": "Its classing of a given order agreed with a second analysis for all 137 antiferromagnets in our tests, so it is as sure as the calculated order and structure."}, "notes": ["The remaining notes are on the crystal's structure and ground state.", "r²SCAN leaves the 4f electron of trivalent Ce at the Fermi level, which can make an insulator a metal. A partly filled 4f shell has several states in r²SCAN, and a calculation can end in one that is up to 0.1 eV per atom above the lowest.", "r²SCAN can give a metal moments that are too large, or that the real one lacks, and can choose the wrong order."], "structure": {"cell": {"a": 5.808}, "sites": [["Ce", "4a", 0, 0, 0], ["S", "4b", 0.5, 0.5, 0.5]], "relaxed_in": "r²SCAN", "starting_structure": "a measured one from the Crystallography Open Database"}, "values": {"is_altermagnet": false, "largest_spin_moment_within_a_sphere_μB": 1.03}, "measured": ["Measured: ordered moment 0.57 μB (cubic, for Ce, 4.2 K)."], "ground_state": {"method": "r²SCAN", "program": "dft", "energy_above_hull_meV_per_atom": 0, "magnetic_order": "antiferromagnetic"}, "notes_on_the_results": {"notes": ["In the calculated order, spins are opposed in 2/3 of the Ce–Ce pairs at 4.11 Å and in 1/3 at 5.81 Å. The real crystal's pattern can be another.", "It isn't an altermagnet, since a translation takes one spin's atoms to the other's, which makes the two spins' bands the same at every k-point. None of the orders that were searched is one."]}}